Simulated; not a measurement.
{"formula": "LaCuTeSe", "space_group": "P2_1/c", "property": "dielectric response", "method": {"name": "r²SCAN perturbation theory for the field, and r²SCAN+rVV10 finite displacements for the vibrations, at 0 K", "program": "dft"}, "notes": ["In our tests on crystals that have gaps under 1.5 eV and no Pb or Bi, the electronic permittivity was up to 40% off.", "Our six compounds of Cu had electronic permittivities 15 to 38% too high.", "The indices and the reflectance, at normal incidence, hold well below the gap and above the vibrations, and the polarisability is by Clausius and Mossotti's relation. A single permittivity is a mean over directions, and the single index and the reflectance follow from the mean electronic permittivity. The principal indices are listed lowest first, and the birefringence is their spread.", "Tensors have x along a and y in the plane of a and b, and a Born tensor is that of the atom at its site's listed position, with a row for each direction of the field.", "The listed frequencies are harmonic, at Γ and transverse, with each degenerate set given once. Stability away from Γ wasn't calculated.", "The values leave out spin–orbit coupling.", "The remaining notes are on the crystal's structure and ground state.", "r²SCAN+rVV10 puts Cu's and Ag's filled d levels too high, so such a compound's gap is typically 0.6 to 1.1 eV too narrow, and can close.", "With spin–orbit coupling a gap in r²SCAN+rVV10 is usually too narrow, so it needn't be nearer the real one than the gap without."], "caution": "Some of these results are doubtful; see the notes after them.", "values": {"static_permittivity": 21.0, "electronic_permittivity": 11.2, "ionic_permittivity": 9.86, "refractive_index": 3.34, "principal_refractive_indices": [3.208, 3.377, 3.435], "birefringence": 0.227, "reflectance_below_the_gap": 0.291, "electronic_polarisability_Å3_per_formula_unit": 18.2, "static_permittivity_tensor": [[19.8, 0, 1.6], [0, 20.1, 0], [1.6, 0, 23.2]], "electronic_permittivity_tensor": [[10.4, 0, 0.4], [0, 11.4, 0], [0.4, 0, 11.7]], "born_charges_e": [{"site": "La", "mean": 4.54, "tensor": [[4.36, -0.09, -0.03], [-0.09, 4.89, 0.05], [0.15, 0.46, 4.36]]}, {"site": "Cu", "mean": 0.75, "tensor": [[0.5, 0.1, 0.09], [0.16, 0.81, 0.15], [0.07, 0.11, 0.94]]}, {"site": "Te", "mean": -2.46, "tensor": [[-2.41, 0.44, -0.29], [0.34, -2.38, 0.06], [-0.17, -0.02, -2.6]]}, {"site": "Se", "mean": -2.82, "tensor": [[-2.45, 0.19, 0.22], [0.15, -3.32, 0.36], [-0.05, 0.31, -2.71]]}], "infrared_active_frequencies_cm-1": [58, 59, 72, 82, 84, 90, 91, 99, 112, 120, 128, 132, 138, 148, 152, 155, 157, 161, 184, 184, 186], "permittivity_that_each_adds": [2.05, 0.02, 0.01, 0.1, 0.11, 0.19, 1.2, 0.17, 0.02, 1.22, 0.73, 0.46, 0.11, 0.04, 0.57, 0.03, 1.07, 0.97, 0.02, 0.51, 0.28], "other_optical_frequencies_cm-1": [61, 61, 76, 78, 81, 82, 88, 90, 96, 103, 112, 119, 122, 128, 140, 141, 142, 148, 156, 166, 173, 179, 184, 187], "highest_polar_longitudinal_frequency_cm-1": 209}, "structure": {"cell": {"a": 6.645, "b": 7.897, "c": 7.573, "beta": 94.96}, "sites": [["La", "4e", 0.1582, 0.0353, 0.2842], ["Cu", "4e", 0.4453, 0.655, 0.4549], ["Te", "4e", 0.3801, 0.1059, 0.7234], ["Se", "4e", 0.0967, 0.7254, 0.5002]], "relaxed_in": "r²SCAN+rVV10", "starting_structure": "a calculated one from the Open Quantum Materials Database"}, "ground_state": {"method": "r²SCAN+rVV10", "program": "dft", "energy_above_hull_meV_per_atom": 0, "magnetic_order": "none"}, "notes_on_the_results": {"notes": ["The least direct gap is only 0.67 eV in r²SCAN+rVV10, whose gaps are usually too narrow, so the electronic permittivity and the figures that grow with it may be too large. In our tests r²SCAN's ε∞ was 7% above measurement in GaAs, but 29% in Cu₂O, whose band edge has d states.", "Of the 9.86 that the ions add to the mean permittivity, 2.05 comes from the vibration at 58 cm⁻¹ (kinetic energy 35% Te, 33% La, 19% Cu and 13% Se), 1.22 from that at 120 cm⁻¹ (44% Te, 24% La, 19% Cu and 12% Se) and 1.20 from that at 91 cm⁻¹ (37% Te, 31% La and 29% Cu). The polar vibrations' mean frequency, weighted by what each adds and taken over inverse squares, is 93 cm⁻¹.", "The lowest optical vibration's kinetic energy is 35% Te, 33% La, 19% Cu and 13% Se, and the highest one's 81% Se.", "The structure's symmetry forbids piezoelectricity."], "on_the_method": {"known_error": "In our tests against measurements, in r²SCAN, electronic permittivities over 5, in transition metals' compounds, were typically 16% too high (12 crystals), and static ones from 20 to 40 were 16% off (20, mostly measured at room temperature)."}}, "run_times": {"this_property": ["r²SCAN+rVV10 finite-difference Γ-point phonons with their ground state (16 atoms, 112 k-points): 5.7 min on 16 vCPUs (AMD EPYC).", "r²SCAN DFPT permittivity and Born charges with their ground state (16 atoms, 112 k-points, further k-points of its own for the field's response): 5.9 min on 16 vCPUs (Intel Xeon).", "Together these used 3.1 vCPU-hours."]}}